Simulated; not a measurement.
{"formula": "TbCuS2", "space_group": "P2_1/c", "property": "surface energy and band edges", "of": {"face": "(1 0 2)", "termination": "Cu, with Tb at 0.30 Å beneath it as cut"}, "method": {"name": "r²SCAN on a slab, with HSE06 for the band edges that are marked so", "program": "our DFT code", "known_error": "In our tests on ten faces, ionisation energies were on average 0.4 eV off in HSE06 and 0.8 in r²SCAN, and up to 1.1 and 1.7 too low (MgO), and seven faces' affinities 0.3 and 0.4 eV off on average, and up to 0.9 and 1.2; the surface energy is untested."}, "notes": ["The cut breaks 11.3 Tb–S (2.77 to 3.01 Å) and 3.8 Cu–S (2.39 Å) bonds per nm², besides 3.8 Tb–Cu (3.28 Å) and 1.9 Cu–Cu (2.51 Å) contacts, for the two new faces together.", "The band edges leave out the 4f levels of Tb, which may really lie in the gap and set the ionisation energy or the affinity.", "The slab is bare and stoichiometric. A learned potential (PET-OMat) chose its cut and starting positions, from which r²SCAN relaxed it, with its middle held. A reconstruction may have been missed.", "The remaining notes are on the crystal's structure and ground state.", "Tb is calculated as trivalent, with its 4f electrons held in the core, so their moment and levels are left out. Its PAW file is pslibrary's, regenerated with an added f projector that was set by agreement with VASP.", "r²SCAN puts Cu's and Ag's filled d levels too high, so such a compound's gap is typically 0.6 to 1.1 eV too narrow, and can close."], "caution": "The crystal's structure or ground state is in some doubt; see the notes after the results.", "values": {"surface_energy_J_per_m2": 0.52, "ionisation_energy_eV": 4.78, "electron_affinity_eV": 3.29, "ionisation_energy_hse06_eV": 5.26, "electron_affinity_hse06_eV": 3.08, "gap_at_face_eV": 1.49, "tensile_surface_stress_averaged_over_directions_N_per_m": 0.4, "outer_atoms_move_out_from_slab_middle_A": {"Cu": -0.81}}, "structure": {"cell": {"a": 6.382, "b": 7.006, "c": 6.731, "beta": 97.46}, "sites": [["Tb", "4e", 0.1932, 0.0492, 0.3019], ["Cu", "4e", 0.4174, 0.6574, 0.4459], ["S", "4e", 0.0762, 0.7266, 0.4975], ["S", "4e", 0.4108, 0.115, 0.7198]], "relaxed_in": "r²SCAN", "starting_structure": "a measured one from the Crystallography Open Database", "slab": {"atoms": 96, "thickness_A": 16.8, "surface_cell": {"a": 7.01, "b": 15.18, "gamma": 90.0}}}, "ground_state": {"method": "r²SCAN", "program": "our DFT code", "energy_above_hull_meV_per_atom": 0, "magnetic_order_without_4f_moments": "none"}, "notes_on_the_results": {"notes": ["The remaining notes are on the crystal's structure and ground state.", "Learned potentials relaxed some other structures of this formula and put them higher, and DFT didn't calculate them, so one may still be lower."]}, "run_times": {"this_property": ["The learned potential PET-OMat, first guess at the structure, which DFT may not use (16 atoms): 7 s on 4 vCPUs (AMD EPYC).", "The learned potential PET-OMat, screening and relaxations of candidate slabs, 3 runs (at most 128 atoms): from 51 s (1 face) to 5.5 min (14 faces) on 16 vCPUs (Intel Xeon), summing to 7.7 min.", "Our DFT code, r²SCAN relaxation in a fixed cell, 6 runs (cell with vacuum): from 24 s (48 atoms, 9 k-points, 4 steps) to 2.8 min (96 atoms, 6 k-points, 7 steps) on 16 vCPUs (Intel Xeon), summing to 7.6 min.", "Our DFT code, r²SCAN single point, 6 runs (cell with vacuum): from 17 s (32 atoms, 12 k-points) to 86 s (64 atoms, 6 k-points) on 16 vCPUs (Intel Xeon), summing to 5.4 min.", "Our DFT code, r²SCAN single point, 6 runs: from 33 s (16 atoms, 48 k-points) to 82 s (64 atoms, 2 k-points, cell with vacuum) on 4 vCPUs (Intel Xeon), summing to 5.1 min.", "Our DFT code, r²SCAN single point with band energies, 3 runs (cell with vacuum): from 81 s (48 atoms, 12 k-points, bands at 20 k-points) to 3.5 min (96 atoms, 6 k-points, bands at 14 k-points) on 16 vCPUs (Intel Xeon), summing to 6.6 min.", "Our DFT code, r²SCAN single point with band energies, 2 runs (16 atoms, bands at 1 k-point): 16 s (24 k-points) and 27 s (60 k-points) on 4 vCPUs (Intel Xeon).", "Our DFT code, HSE06 single point with band energies (16 atoms, 60 k-points, bands at 1 k-point): 5.3 min on 16 vCPUs (Intel Xeon).", "Our DFT code, HSE06 single point (64 atoms, 2 k-points, cell with vacuum): 85 min on 32 vCPUs (Intel Xeon).", "Our DFT code, HSE06 single point, 2 runs (32 atoms, 4 k-points, cell with vacuum): 7.3 to 8.2 min each on 16 vCPUs (Intel Xeon).", "Together these used 59 vCPU-hours.", "These runs were for 3 cuts of its faces together."]}}